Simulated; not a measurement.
{"formula": "Y2Pt2O7", "space_group": "Fd-3m", "property": "Seebeck coefficient against doping and temperature", "of": {"carriers": "electrons"}, "method": {"name": "Boltzmann equation at a constant relaxation time, on HSE06's bands with spin–orbit coupling, as our own script fitted them to its levels and r²SCAN's", "program": "The DFT code and BoltzTraP2 26.3.1", "known_error": "In our only tests with gaps over 1 eV in r²SCAN, on three oxides and TiCoSb, whose gaps reach 2.2 eV, it fell short of all 14 measured coefficients, typically by a third."}, "notes": ["BoltzTraP2 interpolated the bands from 34 k-points that symmetry leaves distinct, and misses further points near the edges by about 1 meV.", "Each mass is that of one parabolic band with as many electrons and the same conductivity or Seebeck coefficient.", "While one sign of carrier conducts, the coefficient depends on how the relaxation time changes with energy, and not on its length. The second set of values has scattering in proportion to the density of states, which in doped crystals missed measurements by more, nearly always falling short, and sometimes had the wrong sign.", "The highest power factor is sought among the dopings of 10¹⁷ to 10²¹ per cm³ that give the coefficient the carriers' own sign, and leave the Fermi level within 0.5 eV of the gap.", "Doping only moves the Fermi level in the static crystal's bands, which is crude at 10²¹ per cm³. Phonon drag and polarons are left out, and whether the crystal can be so doped or so heated isn't calculated.", "The remaining notes are on the crystal's structure and ground state.", "In our tests on compounds of Rh, Ir, Pd, Pt or Au with oxygen or a halogen, the gap in r²SCAN was typically 30 to 50% narrower than HSE06's, which may itself be too wide."], "values": {"net_doping_per_cm3": [1e+18, 1e+19, 1e+20, 1e+21], "seebeck_coefficient_microvolt_per_K": {"300 K": [-552, -355, -170, -48], "600 K": [-644, -446, -252, -91], "900 K": [-696, -498, -302, -125]}, "seebeck_coefficient_with_scattering_by_density_of_states_microvolt_per_K": {"300 K": [-500, -305, -127, -20], "600 K": [-589, -391, -200, -43], "900 K": [-638, -440, -244, -68]}, "conductivity_over_relaxation_time_1e18_per_ohm_m_s": {"300 K": [0.027, 0.27, 2.6, 23], "600 K": [0.025, 0.25, 2.5, 21], "900 K": [0.022, 0.22, 2.2, 19]}, "fermi_level_above_the_conduction_band_bottom_eV": {"300 K": [-0.1, -0.04, 0.03, 0.21], "600 K": [-0.26, -0.14, -0.01, 0.19], "900 K": [-0.44, -0.26, -0.08, 0.16]}, "conductivity_mass_in_electron_masses": {"300 K": [1.0, 1.1, 1.1, 1.2], "600 K": [1.1, 1.1, 1.1, 1.3], "900 K": [1.3, 1.3, 1.3, 1.5]}, "seebeck_mass_in_electron_masses": {"300 K": [1.6, 1.6, 1.6, 1.6], "600 K": [1.6, 1.6, 1.6, 1.6], "900 K": [1.6, 1.6, 1.6, 1.6]}, "highest_power_factor_over_relaxation_time_1e10_W_per_m_K2_s": {"300 K": 7.9, "600 K": 20, "900 K": 31}, "doping_at_that_power_factor_per_cm3": {"300 K": 2e+20, "600 K": 4e+20, "900 K": 6e+20}, "seebeck_coefficient_at_that_power_factor_microvolt_per_K": {"300 K": -136, "600 K": -145, "900 K": -160}, "gap_of_these_bands_eV": 3.07}, "structure": {"origin_choice": 2, "cell": {"a": 10.185}, "sites": [["Y", "16c", 0, 0, 0], ["Pt", "16d", 0.5, 0.5, 0.5], ["O", "8a", 0.125, 0.125, 0.125], ["O", "48f", 0.4102, 0.125, 0.125]], "relaxed_in": "r²SCAN", "starting_structure": "a calculated one from the Materials Project"}, "ground_state": {"method": "r²SCAN", "program": "dft", "energy_above_hull_meV_per_atom": 0, "magnetic_order": "none"}, "notes_on_the_results": {"notes": ["The bands are r²SCAN's, corrected by a fit to HSE06's own levels at 33 k-points. Near the edges the fit misses a point that is left out of it by about 2 meV, on average.", "The bands have a gap of 3.07 eV, against a gap of 1.75 eV in r²SCAN with spin–orbit coupling.", "Within 0.3 eV of their bottom, the conduction bands have minima at Γ (one valley, shared by 2 bands)."]}, "run_times": {"this_property": ["r²SCAN+SOC single point with band energies, 4 runs (22 atoms, 4×4×4 k-mesh): from 6 s (bands at 5 k-points) to 49 s (bands at 59 k-points) on 16 vCPUs, summing to 85 s.", "Gaussian-process model of a hybrid's correction to the bands, 3 runs: 1 s each on 4 vCPUs (Intel Xeon), summing to 3 s.", "HSE06+SOC single point with band energies, 4 runs (22 atoms, 16 k-points, light settings): from 43 s (bands at 6 k-points) to 1.8 min (bands at 9 k-points) on 32 vCPUs, summing to 5.7 min.", "BoltzTraP2, band interpolation and Boltzmann transport (22 atoms, 13 bands, 34 irreducible k-points): 7 s on 4 vCPUs (Intel Xeon).", "BoltzTraP2, band interpolation and search for valleys (22 atoms, 13 bands, 34 irreducible k-points): 2 s on 4 vCPUs (Intel Xeon).", "Together these used 3.4 vCPU-hours."]}}